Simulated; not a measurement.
{"film": "amorphous GeS₂", "guest": "Pb", "method": "Plane-wave PAW DFT in our DFT code, at Γ, in fixed periodic cells with one added atom of the guest. Many starts were proposed by a learned potential, and r²SCAN found every structure here, with a cutoff of 330 eV, coarse grids and a held total spin. Energies are single points at those structures, with a free spin and the program's search for lower electronic states, in r²SCAN, r²SCAN+rVV10 and PBEsol at 570 eV, and in HSE06 and DD-PBE0 at 510 eV. (The cutoffs are smooth, and the program's warnings quote their upper ends, 10% higher.) Another method may prefer another site, spin or path than r²SCAN's. DD-PBE0 is PBE0 with 1/ε∞ of exact exchange, here 0.23. A full shell with a wide gap was tested for a magnetic state only in r²SCAN. There is no spin–orbit coupling, and no thermal or zero-point term. A cell's highest filled and lowest empty Kohn–Sham levels are given where they lie at the guest, shifted for its images, which can put them outside the gap.", "cells": "The film is modelled by 6 periodic cells, with no surface, which were chosen from 10 for a low energy and a wide gap. First a learned NEP potential quenched them from the melt at a median rate of about 0.5 K/ps under 0.3 GPa, and the learned PET-MAD-S 1.6 annealed those. r²SCAN, in an earlier build of our DFT code, then aged each by keeping whichever of over 100 local disturbances lowered it, and r²SCAN+rVV10 relaxed it to zero stress. This record uses 2 of them. ", "check_against_measurements": "We found no measured energy of solution or charge level to check these against. In As₂Se₃, cells with Cu, Ag or Au are stablest at −1 at mid-gap, while tracers of all three drift as about +1 in the real glass. In HSE06, +1 lies under 0.1 eV higher (4% of the gap or less). The guest's Bader charge is nearly the same at both, so the glass holds the two further electrons. Ten ions' bonds in silica, two silicate glasses and As₂Se₃ were a mean of 3.7% from those in X-ray absorption, and mostly too long, which missed our mark of 3%. The measured ions have compensating charges nearby, which these lack, and six are in a glass of another composition.", "known_errors": "Cells scatter by a median 0.14 eV, and in 10 trials another seed's first search moved the stablest energy by a mean of 0.15 eV (each about 6% of a typical one), and at worst by 0.65 eV. In cells four times as large, 9 energies at charge +1 moved by a mean of 0.02 eV (about 1%), 16 at +2 by 0.10 eV (2%), and 10 at higher charges by 0.25 eV (5%), and at worst by 0.53 eV. About a tenth of charged sites have a potential that is centred away from the guest, and can be further off. VASP's r²SCAN, at the same structures, differed from 21 energies of solution by a mean of 0.04 eV (1.5%). A search twice as hard found a site over 0.1 eV lower for 16 of 81 charges, and ended that much higher for 3. Real films have rarer and deeper sites, and other defects, than a few small cells do, and their density may differ.", "film_alone": {"atoms_in_a_cell": {"Ge": 34, "S": 68}, "density_g_per_cm3": 2.77, "r²SCAN_permittivity_at_Γ_as_a_median_of_three_cells": {"static": 6.29, "optical": 4.33}, "flaws_summed_over_these_cells": {"Ge with 2 bonds": 3, "Ge with 3 bonds": 2}}, "definitions": "An energy of solution is that of moving one atom from its own crystal (fcc Pb, relaxed in each semilocal method on a dense mesh), or from the vacuum, to the lowest site found in a cell. Any electrons go to or from the middle of that method's gap. A real contact sets another Fermi level, and each eV higher adds the charge × 1 eV, so a negative energy needn't mean that the metal dissolves. A charge is the whole cell's, and needn't be the guest's oxidation state. Its images are corrected by Kumagai and Oba's scheme. Charges from 0 to +4 were tried. A learned potential relaxed over 100 starts in a cell, in its voids and its bonds, and at each charge r²SCAN relaxed the lowest few and some others. The guest replaces no atom, so a slow reaction with the film could end lower. A charge has values only if r²SCAN leaves no loose electron, hole or spin in the film in at least half of the cells, though the film's own bonds may take up or give a pair of electrons. A level under 0 or over the gap lies in a band. Two of the film's atoms count as bonded up to 0.33 Å over their covalent radii's sum, unless both are Si, Ge, B or P and they share two or more N, O or C neighbours. A bond is listed as broken or made only if their distance also changes by over 0.5 Å, and a metal's contacts with metals, Si or Ge aren't listed.", "stablest_charge_at_mid-gap": {"r²SCAN": "0", "r²SCAN+rVV10": "0", "PBEsol": "0", "HSE06": "0", "DD-PBE0": "0"}, "its_mean_energy_of_solution_eV": {"from_its_crystal": {"r²SCAN": -1.27, "r²SCAN+rVV10": -1.39, "PBEsol": -1.27}, "from_the_free_atom": {"r²SCAN": -4.09, "r²SCAN+rVV10": -4.49, "PBEsol": -4.62, "HSE06": -3.85, "DD-PBE0": -3.87}}, "references'_moments_μB": {"the_free_atom": 2.0}, "methods_agree_on": {"the_stablest_charge": true, "the_sign_from_its_crystal": true, "the_sign_from_the_free_atom": true}, "by_charge": {"0": {"mean_from_its_crystal_eV": {"r²SCAN": -1.27, "r²SCAN+rVV10": -1.39, "PBEsol": -1.27}, "mean_from_the_free_atom_eV": {"r²SCAN": -4.09, "r²SCAN+rVV10": -4.49, "PBEsol": -4.62, "HSE06": -3.85, "DD-PBE0": -3.87}, "r²SCAN_lowest_sites": {"cell 1": {"from_its_crystal_eV": -0.99, "film's_bonds_changed": {"broken": {"Ge–S": 1}}, "neighbours_Å": "S 2.75, S 2.94, S 3.01, S 3.01, S 3.09", "guest's_Bader_charge_e": 1.13, "cell's_moment_μB": 0, "atoms_within_3.6_Å_of_the_guest_xyz": "S 1.21 -1.82 1.67; S 2.26 -1.07 -1.54; S 1.95 1.97 1.15; S -1.70 0.89 2.32; S -2.05 -2.22 0.67; S -1.02 -1.37 -2.92"}, "cell 2": {"from_its_crystal_eV": -1.55, "film's_bonds_changed": "none", "neighbours_Å": "S 2.80, S 2.81, S 3.04, S 3.05", "guest's_Bader_charge_e": 1.13, "cell's_moment_μB": 0, "atoms_within_3.6_Å_of_the_guest_xyz": "S -1.31 1.35 -2.07; S 2.18 0.82 -1.56; S -2.96 0.13 0.67; S 0.19 -1.80 -2.46; S -0.36 3.26 0.87; S 1.90 -2.70 0.85; Ge 0.48 0.36 -3.46; Ge -3.18 0.23 -1.50"}}}, "+2": {"mean_from_its_crystal_eV": {"r²SCAN": 0.35, "r²SCAN+rVV10": 0.23, "PBEsol": 0.24}, "mean_from_the_free_atom_eV": {"r²SCAN": -2.46, "r²SCAN+rVV10": -2.87, "PBEsol": -3.1, "HSE06": -2.31, "DD-PBE0": -2.31}, "r²SCAN_lowest_sites": {"cell 1": {"from_its_crystal_eV": 0.52, "charge_correction_in_that_eV": 0.68, "film's_bonds_changed": {"broken": {"Ge–S": 2, "S–S": 1}, "made": {"Ge–S": 3}}, "neighbours_Å": "S 2.66, S 2.88, S 2.98, S 3.06", "guest's_Bader_charge_e": 1.09, "cell's_moment_μB": 0, "atoms_within_3.6_Å_of_the_guest_xyz": "S 1.37 0.19 -2.27; S 2.63 0.66 0.96; S -1.63 -2.10 -1.34; S -1.36 2.52 -1.08; S -0.26 -2.91 1.43; S 0.14 2.63 2.28; Ge 3.28 0.27 -1.24"}, "cell 2": {"from_its_crystal_eV": 0.18, "charge_correction_in_that_eV": 0.83, "film's_bonds_changed": {"made": {"Ge–S": 1}}, "neighbours_Å": "S 2.79, S 2.90, S 2.91, S 3.03, S 3.07", "guest's_Bader_charge_e": 1.17, "cell's_moment_μB": 0, "atoms_within_3.6_Å_of_the_guest_xyz": "S 0.20 -2.45 -1.33; S -0.86 1.23 -2.49; S -1.70 -1.64 1.69; S 2.74 0.42 -1.22; S 2.13 0.30 2.19; S 0.00 3.17 0.26"}}}, "+4": {"mean_from_its_crystal_eV": {"r²SCAN": 3.67, "r²SCAN+rVV10": 3.54, "PBEsol": 3.32}, "mean_from_the_free_atom_eV": {"r²SCAN": 0.86, "r²SCAN+rVV10": 0.44, "PBEsol": -0.03, "HSE06": 1.07, "DD-PBE0": 1.07}, "r²SCAN_lowest_sites": {"cell 1": {"from_its_crystal_eV": 3.89, "charge_correction_in_that_eV": 2.54, "film's_bonds_changed": {"made": {"Ge–S": 1}}, "neighbours_Å": "S 2.85, S 2.96, S 2.97, S 3.10", "guest's_Bader_charge_e": 1.18, "cell's_moment_μB": 0, "atoms_within_3.6_Å_of_the_guest_xyz": "S -0.13 1.83 -2.18; S 2.40 -1.14 -1.31; S -1.14 -2.13 -1.72; S 2.18 2.18 0.30; S 1.47 -0.74 2.66; S -3.27 0.94 1.16"}, "cell 2": {"from_its_crystal_eV": 3.45, "charge_correction_in_that_eV": 2.97, "film's_bonds_changed": {"made": {"Ge–S": 1}}, "neighbours_Å": "S 3.01, S 3.01, S 3.02, S 3.05", "guest's_Bader_charge_e": 1.21, "cell's_moment_μB": 0, "atoms_within_3.6_Å_of_the_guest_xyz": "S 1.99 -2.18 -0.59; S 0.00 -0.05 -3.01; S 0.55 1.95 2.23; S -0.69 -1.34 2.65; S -2.51 1.36 1.28; S -2.61 -1.37 -1.13; S 3.04 1.01 0.05; Ge 0.83 0.12 3.46"}}}}, "charges_with_no_value": {"+1": "In r²SCAN a hole lies in the film, or in a new bond between its anions, in most or all of the cells.", "+3": "In r²SCAN a hole lies in the film, or in a new bond between its anions, in most or all of the cells."}, "doubts": ["Some of these results are doubtful; see the notes after them."], "notes_on_the_results": {"doubts": ["No lower charge than the stablest was tried.", "At charge 0 in cell 1, the guest binds to or undoes a flaw of the cell's own (Ge with 2 bonds), which may hold some of the charge, and may be rarer in a real film.", "At charge +2 in cell 1, the guest binds to or undoes a flaw of the cell's own (Ge with 2 bonds), which may hold some of the charge, and may be rarer in a real film.", "At charge +2 in cell 2, the guest binds to or undoes a flaw of the cell's own (Ge with 3 bonds), which may hold some of the charge, and may be rarer in a real film.", "At charge +4 in cell 1, the guest binds to or undoes a flaw of the cell's own (Ge with 2 bonds), which may hold some of the charge, and may be rarer in a real film.", "At charge +4 in cell 2, the guest binds to or undoes a flaw of the cell's own (Ge with 3 bonds), which may hold some of the charge, and may be rarer in a real film."]}, "run_times": ["the guest's starting places, by geometry alone, 2 runs: 8 s each on 4 vCPUs (AMD EPYC 9755).", "relaxations with a learned potential, and not DFT, 20 runs (103 atoms): 2 to 19 s each on one shared H100.", "relaxations at each charge, in r²SCAN at the searches' cutoff, in our DFT code, 2 runs (103 atoms): 107 to 110 s each on one H100.", "single points in r²SCAN, then r²SCAN+rVV10, then PBEsol, with the search for lower states, in our DFT code, 8 runs (102 to 103 atoms): 80 to 375 s each on 8 vCPUs (AMD EPYC, AMD EPYC 9755).", "single points in HSE06, then DD-PBE0, with the search for lower states, in our DFT code, 2 runs (102 atoms): 15 to 22 s each on one H200.", "single points in HSE06, then DD-PBE0, with the search for lower states, in our DFT code, 6 runs (103 atoms): 29 to 54 s each on one H100.", "relaxations of the film with the guest taken out, in r²SCAN at the searches' cutoff, in our DFT code, 2 runs (102 atoms): 567 to 577 s each on 4 vCPUs (AMD EPYC 9755).", "single points in r²SCAN, with the search for lower states, in our DFT code, 2 runs (102 atoms): 110 to 281 s each on 8 vCPUs (AMD EPYC 9755).", "the free atom in r²SCAN, in our DFT code (1 atoms): 520 s on 8 vCPUs (AMD EPYC).", "the free atom in r²SCAN+rVV10, in our DFT code (1 atoms): 533 s on 8 vCPUs (AMD EPYC).", "the free atom in PBEsol, in our DFT code (1 atoms): 472 s on 8 vCPUs (AMD EPYC).", "the free atom in HSE06, in our DFT code (1 atoms): 110 s on 8 vCPUs (AMD EPYC).", "the free atom in DD-PBE0, in our DFT code (1 atoms): 139 s on 8 vCPUs (AMD EPYC 9755).", "the guest's own crystal, relaxed in r²SCAN, in our DFT code (1 atoms): 16 s on 8 vCPUs (AMD EPYC).", "the guest's own crystal, relaxed in r²SCAN+rVV10, in our DFT code (1 atoms): 16 s on 8 vCPUs (AMD EPYC).", "the guest's own crystal, relaxed in PBEsol, in our DFT code (1 atoms): 12 s on 8 vCPUs (AMD EPYC)."]}